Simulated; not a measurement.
{"formula": "SmHoBr3", "space_group": "C2/m", "property": "relaxed structure and formation energy", "method": {"name": "r²SCAN+rVV10", "program": "our DFT code"}, "notes": ["A learned potential took the relaxation's first steps, and DFT finished it. No distortion of lower symmetry was looked for, except any that an order of spins or orbitals brings, so the crystal may be unstable against one.", "The hull is built from a list of measured and predicted phases of these elements, in the same method. Most of those were relaxed by a learned potential and then loosely by DFT, which in a few left the potential's cell as it was.", "A label such as Br1 counts that element's sites, in the structure's order.", "Our list of phases has no other structure of this formula, so none was compared.", "Sm and Ho are calculated as trivalent, with their 4f electrons held in the core, so those moments and levels are left out. Their PAW files are pslibrary's, regenerated with an added f projector that was set by agreement with VASP."], "structure": {"cell": {"a": 16.295, "b": 3.906, "c": 10.781, "beta": 119.27}, "sites": [["Sm", "4i", 0.1358, 0, 0.2877], ["Ho", "4i", 0.4184, 0, 0.0474], ["Br", "4i", 0.0506, 0, 0.7384], ["Br", "4i", 0.2257, 0, 0.1148], ["Br", "4i", 0.344, 0, 0.4865]], "relaxed_in": "r²SCAN+rVV10", "before_relaxation": {"source": "a calculated one from the Alexandria database", "space_group": "C2/m", "cell": {"a": 18.395, "b": 3.927, "c": 11.558, "beta": 124.29}, "sites": [["Sm", "4i", 0.1372, 0, 0.285], ["Ho", "4i", 0.4284, 0, 0.0413], ["Br", "4i", 0.0348, 0, 0.7484], ["Br", "4i", 0.2116, 0, 0.1176], ["Br", "4i", 0.3348, 0, 0.4929]]}}, "values": {"formation_energy_eV_per_atom": -1.767, "energy_above_hull_meV_per_atom": 0, "band_gap_eV": 0.74, "gap_is_direct": false, "least_direct_gap_eV": 0.84, "density_g_per_cm3": 6.16, "volume_Å3_per_atom": 29.93, "magnetic_order_without_4f_moments": "none", "dimensions_of_bonding": 3, "is_polar": false, "nearest_neighbours_Å": {"Ho–Br": 2.87, "Sm–Br": 2.88}, "neighbours": {"Sm": "5 Br at 2.88 to 3.01 Å and 4 Ho (2 at 3.76 and 2 at 3.81 Å)", "Ho": "5 Br (2 at 2.87, 2 at 2.89 and 1 at 3.55 Å), 1 Ho at 3.28 Å and 4 Sm (2 at 3.76 and 2 at 3.81 Å)", "Br1": "2 Ho at 2.87 Å and 1 Sm at 2.91 Å", "Br2": "1 Sm at 2.88 Å and 3 Ho (2 at 2.89 and 1 at 3.55 Å)", "Br3": "3 Sm (1 at 3.00 and 2 at 3.01 Å)"}, "shortest_distances_of_other_pairs_Å": {"Sm–Sm": 3.91}, "lowest_mixture_of_other_formulas": [{"formula": "Ho2Br3", "space_group": "C2/m", "share_of_atoms": 0.5, "formation_energy_eV_per_atom": -1.744, "structure_is_by_analogy": true}, {"formula": "Sm2Br3", "space_group": "C2/m", "share_of_atoms": 0.5, "formation_energy_eV_per_atom": -1.786, "structure_is_by_analogy": true}], "energy_above_that_mixture_meV_per_atom": -2}, "notes_on_the_results": {"notes": ["Through its 5 Br, Sm shares edges with 2 Sm, and corners with 2 Sm (Sm–Br–Sm 81°) and 5 Ho. Through its 5 Br, Ho shares edges with 4 Ho, and corners with 5 Sm.", "The crystal's strongest bonds, judged by their lengths, formed layers before its relaxation, and now form a three-dimensional network. A bond that joins them, Ho–Br, has shortened from 4.54 to 3.55 Å.", "The formation energy is relative to rhombohedral Sm, hcp Ho (taken without spin, though weak 5d moments would lower that metal by about 20 meV per atom in r²SCAN with 4f frozen) and solid Br₂.", "Holding 4f in the core leaves false steps in formation energy from one lanthanide to the next. The energy above the hull mostly cancels these steps. A frozen 4f shell overstates the lanthanides' contraction. In our r²SCAN tests against measured cells, insulators' volumes were typically 2% too large with Pr or Nd and 1 to 2% too small with Dy to Tm, against 0.5% too large with Y, La or Lu. Sm's empty 4f level may really lie below the conduction band, and narrow the gap. Sm is really divalent in salts such as its diiodide, but is held trivalent here. This crystal's salt-forming anions can't take three electrons from each Sm, so it may really hold Sm²⁺, with another gap, volume and energy, or lie above a mixture that does.", "No moments survive from a start with parallel spins.", "The band gap is indirect, from a point near k = (0, 0.28, 0) to a point near k = (0, 0.41, 0). At their nearest, the two edges' k-points lie 0.21 Å⁻¹ apart. The least direct gap lies at a point near k = (0.06, 0.36, 0). Here k is in the reciprocal axes of the conventional cell."], "on_the_method": {"known_error": "On compounds with a large volume per atom in our tests, it missed measured formation enthalpies by 0.06 eV per atom and volumes by 1.7% on average. Its competing phases and elements may have used any of our builds. Put on one zero, their energies agreed within 0.13 meV per atom in nine of ten, but about one magnetic run in fifty ended in another state."}}, "run_times": {"relaxation_and_ground_state": ["The learned potential PET-OMat, first guess at the structure, which DFT may not use (10 atoms): 7 s on 4 vCPUs (AMD EPYC).", "Our DFT code, r²SCAN+rVV10 single point (10 atoms, 36 k-points, spin-polarised): 15 s on 4 vCPUs (Intel Xeon).", "Our DFT code, r²SCAN+rVV10 single point, 2 runs (10 atoms): 9 s (144 k-points) and 12 s (160 k-points) on 16 vCPUs (Intel Xeon).", "Our DFT code, r²SCAN+rVV10 relaxation, 2 runs (10 atoms, 81 k-points): 10 s (2 steps) and 23 s (8 steps) on 16 vCPUs (Intel Xeon).", "Our DFT code, r²SCAN+rVV10 single point with band energies, 2 runs (10 atoms, 81 k-points): 8 s (bands at 33 k-points) and 12 s (bands at 133 k-points) on 16 vCPUs (Intel Xeon).", "Our DFT code, r²SCAN+rVV10 single point with band energies (10 atoms, 81 k-points, bands at 15 k-points): 22 s on 4 vCPUs (Intel Xeon).", "Together these used 23 vCPU-minutes."]}}